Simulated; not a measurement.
{"material": "amorphous B₀.₈Hf₀.₂O₁.₆ on monolayer MoTe₂", "family": "amorphous insulators on monolayer channels", "design": {"channel": "MoTe2", "host": "B", "guest": "Hf", "share": 0.2, "nitrogen": 0}, "what": "one periodic stack of amorphous B₀.₈Hf₀.₂O₁.₆ and monolayer MoTe₂, with two interfaces", "formula": "Hf13Mo12B52H8O108Te24", "method": "A stack is periodic, with one perfect trigonal prismatic sheet of 12 formula units between the two faces of a film of the insulator. The film was melted and quenched alone by the learned potential PET-MAD, with every mass set to 25 u, and four hydrogens on each face, which extra anions balance (two H₂O in an oxide). Restraints kept it within 21 Å, the anions apart, and each hydrogen on an anion near its face. That potential, with D3's dispersion, laid the sheet on the film and set the stack's height. Then r²SCAN+rVV10 relaxed its atoms for up to about eight steps at Γ, and r²SCAN at one other k-point lined up the sheet and the film's middle by the potentials at their atoms. The insulator's edges are medians over 6 cells of the glass alone, which PET-MAD quenched and r²SCAN relaxed. They are from PBE0 with 1/ε∞ of exact exchange, in one snapshot of PET-MAD's zero-point and 300 K vibrations. The sheet is cut from the 2H crystal, as r²SCAN+rVV10 relaxes that. Its edges are the free sheet's in HSE06, each moved as spin–orbit coupling moves r²SCAN's. The code is our DFT code, but for the crystal, the spin–orbit shifts and the glass's ε∞, which are VASP's.", "check_against_measurements": {"summary": "This method failed its check, against 20 barriers for holes by photoemission on MoS₂ and WS₂ of one or more layers. A change of insulator was 1.31 eV off (root mean square), where 0.5 was allowed and predicting no change gives 1.28. The values were 1.0 eV off, and the worst, one each of TiO₂ and ZnO, 2.5 eV. Three changes of channel on silica were 0.95 eV off, against 0.57. Six conduction edges by internal photoemission were from 0.4 eV too low to 1.4 eV too high. These figures are from before hydrogen was tethered to the anions in the melt. The channel's gap, which the barrier for electrons subtracts, is unchecked, as are the density, the permittivity and the bonds.", "properties": {}}, "caveats": ["The barriers rest on the dipoles of the film's faces, which the potential and the assumed amount of hydrogen set, and the standard errors leave that out. The potential feels no long-range field, and nothing keeps a film unpolarised. So a stack's barriers are for the film's middle, between faces whose own can differ by 2 eV. An insulator that is grown on a sheet may meet it quite differently, and its screening of the sheet's gap isn't included.", "A stack has a gap if r²SCAN gives it over 0.3 eV at its one k-point. The others are averaged in, and the mean is unsound if they are the majority.", "By our own rule, a cell is partly crystallised if its cations' strongest Bragg peak is over half a perfect crystal's. Glassy ones have 0.15 to 0.4 of it, and some lie between.", "The hybrid's gaps of these glasses can miss those of real films by about 2 eV either way. Silica's is 9.9 eV against a measured 8.9 (Afanas'ev and Stesmans, 2000).", "The quick quench leaves defects in some films, such as molecules of water, or silicon with under four anions."], "this_stack": {"electron_barrier_ev": 2.096, "hole_barrier_ev": 5.568, "r2scan_gap_at_one_k_point_ev": 1.529}, "mean_of_all_stacks": {"electron_barrier_ev": 2.678, "hole_barrier_ev": 4.985, "percent_with_a_gap": 100.0}, "partly_crystallised": false, "strongest_bragg_peak_of_the_cations": 0.117, "closest_pair_across_without_hydrogen": {"atoms": "Te–O", "angstrom": 3.2}, "hydrogens_on_no_anion": 0, "oxygens_with_two_or_more_hydrogens": 0, "quench_ps": 15.0, "structure_from_learned_potential": {"lattice_angstrom": [[12.271, 0.0, 0.0], [-6.135, 10.627, 0.0], [0.0, 0.0, 27.437]], "sites_fractional": [["Mo", 0.1633, 0.6643, 0.0681], ["Te", 0.8282, 0.3297, 0.0015], ["Te", 0.8315, 0.332, 0.1333], ["Mo", 0.329, 0.9965, 0.0687], ["Te", 0.9972, 0.663, 0.0015], ["Te", 0.9964, 0.6648, 0.1333], ["Mo", 0.1644, 0.1641, 0.0669], ["Te", 0.8293, 0.8301, 0.0004], ["Te", 0.83, 0.8299, 0.1313], ["Mo", 0.3305, 0.4971, 0.0675], ["Te", 0.9973, 0.1645, 0.0013], ["Te", 0.9953, 0.1641, 0.1308], ["Mo", 0.4977, 0.8308, 0.0681], ["Te", 0.1643, 0.4984, 0.002], ["Te", 0.1628, 0.4966, 0.1329], ["Mo", 0.4958, 0.3308, 0.068], ["Te", 0.1649, 0.9974, 0.0016], ["Te", 0.1609, 0.9958, 0.1327], ["Mo", 0.6632, 0.6639, 0.0666], ["Te", 0.3312, 0.331, 0.0015], ["Te", 0.3289, 0.33, 0.1333], ["Mo", 0.8288, 0.9965, 0.0661], ["Te", 0.4964, 0.6644, 0.0017], ["Te", 0.4974, 0.663, 0.1331], ["Mo", 0.6643, 0.1646, 0.0682], ["Te", 0.3312, 0.8316, 0.0032], ["Te", 0.3302, 0.8299, 0.1338], ["Mo", 0.831, 0.4974, 0.0674], ["Te", 0.4953, 0.1625, 0.0041], ["Te", 0.4968, 0.1645, 0.1339], ["Mo", 0.9966, 0.83, 0.0664], ["Te", 0.6635, 0.4965, 0.0026], ["Te", 0.664, 0.4976, 0.1324], ["Mo", 0.9961, 0.3318, 0.0667], ["Te", 0.662, 0.9979, 0.0017], ["Te", 0.6651, 0.9977, 0.1334], ["O", 0.1401, 0.1498, 0.22], ["O", 0.9468, 0.4329, 0.2655], ["O", 0.8577, 0.3179, 0.4941], ["O", 0.5231, 0.7952, 0.574], ["B", 0.3488, 0.4247, 0.3917], ["O", 0.6601, 0.8776, 0.257], ["B", 0.4073, 0.7158, 0.5544], ["O", 0.233, 0.137, 0.5749], ["O", 0.055, 0.1403, 0.3866], ["O", 0.9438, 0.2468, 0.5887], ["O", 0.2008, 0.0075, 0.8547], ["O", 0.0137, 0.6714, 0.3008], ["B", 0.93, 0.4009, 0.4587], ["O", 0.897, 0.8835, 0.6723], ["B", 0.6584, 0.261, 0.7532], ["O", 0.3849, 0.4729, 0.6414], ["O", 0.9179, 0.9597, 0.4649], ["O", 0.0276, 0.3033, 0.7486], ["O", 0.5049, 0.5582, 0.8095], ["O", 0.6219, 0.6604, 0.3768], ["B", 0.5878, 0.7892, 0.6135], ["B", 0.9481, 0.8289, 0.647], ["B", 0.1623, 0.9876, 0.679], ["O", 0.1318, 0.6596, 0.5462], ["O", 0.5387, 0.0716, 0.5917], ["O", 0.4062, 0.1184, 0.5434], ["O", 0.5795, 0.1637, 0.7826], ["B", 0.5181, 0.3427, 0.7184], ["O", 0.2977, 0.8278, 0.7972], ["O", 0.5756, 0.5334, 0.8875], ["O", 0.6392, 0.3503, 0.5846], ["Hf", 0.1965, 0.7972, 0.6643], ["O", 0.7225, 0.4802, 0.393], ["O", 0.6105, 0.0177, 0.8329], ["B", 0.3605, 0.1816, 0.5656], ["O", 0.1475, 0.5877, 0.2915], ["B", 0.4787, 0.9404, 0.7126], ["O", 0.2787, 0.8781, 0.3751], ["B", 0.5154, 0.664, 0.3856], ["O", 0.222, 0.8267, 0.49], ["B", 0.9327, 0.0412, 0.8137], ["B", 0.183, 0.1985, 0.2656], ["O", 0.9893, 0.809, 0.2471], ["O", 0.7808, 0.2908, 0.745], ["O", 0.8796, 0.7222, 0.6202], ["Hf", 0.6786, 0.1624, 0.356], ["B", 0.5119, 0.1019, 0.5472], ["B", 0.2568, 0.4306, 0.7272], ["O", 0.8248, 0.3449, 0.5964], ["B", 0.5735, 0.6193, 0.8565], ["O", 0.6254, 0.1903, 0.896], ["O", 0.3461, 0.5881, 0.5628], ["B", 0.76, 0.4045, 0.4147], ["O", 0.7208, 0.8883, 0.4258], ["Hf", 0.2847, 0.2623, 0.6536], ["Hf", 0.7262, 0.155, 0.4665], ["O", 0.2154, 0.114, 0.354], ["O", 0.4636, 0.7241, 0.7913], ["B", 0.4264, 0.6065, 0.7849], ["O", 0.6996, 0.0483, 0.3084], ["Hf", 0.6408, 0.8742, 0.8117], ["O", 0.853, 0.7176, 0.3154], ["O", 0.8108, 0.4194, 0.8378], ["O", 0.2973, 0.2318, 0.8647], ["O", 0.0783, 0.8787, 0.6492], ["B", 0.7692, 0.4135, 0.5862], ["O", 0.1558, 0.3105, 0.6128], ["Hf", 0.2402, 0.5041, 0.6184], ["B", 0.1056, 0.6102, 0.5933], ["B", 0.9946, 0.7442, 0.8301], ["O", 0.5566, 0.3351, 0.9031], ["O", 0.3964, 0.3439, 0.3819], ["O", 0.2243, 0.803, 0.273], ["O", 0.5639, 0.6757, 0.6332], ["B", 0.0542, 0.3997, 0.7166], ["O", 0.0417, 0.135, 0.5611], ["O", 0.6207, 0.3343, 0.7305], ["O", 0.5175, 0.7777, 0.3925], ["B", 0.8254, 0.3953, 0.2793], ["B", 0.5306, 0.214, 0.8896], ["Hf", 0.776, 0.6561, 0.3791], ["B", 0.2349, 0.7495, 0.5216], ["B", 0.3037, 0.1239, 0.8644], ["O", 0.4951, 0.1205, 0.3401], ["O", 0.3052, 0.2706, 0.2761], ["Hf", 0.3626, 0.9362, 0.3123], ["O", 0.6432, 0.5479, 0.2488], ["O", 0.4399, 0.2765, 0.6825], ["O", 0.2402, 0.9626, 0.7033], ["B", 0.8094, 0.9652, 0.4597], ["B", 0.9693, 0.899, 0.4408], ["B", 0.58, 0.0543, 0.7913], ["Hf", 0.7915, 0.9529, 0.6897], ["O", 0.6732, 0.8959, 0.6355], ["O", 0.9725, 0.4383, 0.7057], ["B", 0.6571, 0.4501, 0.2659], ["O", 0.8809, 0.5129, 0.761], ["O", 0.2894, 0.8035, 0.8808], ["B", 0.1148, 0.1318, 0.3454], ["O", 0.902, 0.78, 0.4236], ["B", 0.5099, 0.55, 0.6285], ["O", 0.6837, 0.2743, 0.4171], ["B", 0.0825, 0.9774, 0.8393], ["B", 0.9152, 0.639, 0.6057], ["Hf", 0.2295, 0.1845, 0.4267], ["O", 0.7682, 0.452, 0.2548], ["O", 0.4887, 0.8929, 0.2887], ["O", 0.3605, 0.8341, 0.7136], ["B", 0.6159, 0.892, 0.4093], ["B", 0.0477, 0.4673, 0.2965], ["O", 0.355, 0.7692, 0.5271], ["O", 0.1533, 0.7119, 0.7308], ["O", 0.1779, 0.464, 0.6982], ["O", 0.5245, 0.0101, 0.6722], ["B", 0.6133, 0.9431, 0.2867], ["B", 0.8744, 0.412, 0.7376], ["O", 0.0883, 0.1594, 0.3009], ["O", 0.2544, 0.3251, 0.7159], ["Hf", 0.2486, 0.9385, 0.4355], ["O", 0.4137, 0.1251, 0.874], ["B", 0.8578, 0.5234, 0.8092], ["O", 0.0524, 0.3884, 0.3298], ["O", 0.2286, 0.3571, 0.4112], ["O", 0.5487, 0.3938, 0.8222], ["O", 0.0483, 0.067, 0.8344], ["O", 0.4016, 0.5523, 0.3871], ["O", 0.8814, 0.4639, 0.4326], ["B", 0.2658, 0.7864, 0.751], ["O", 0.0549, 0.4684, 0.5935], ["B", 0.5546, 0.3861, 0.5957], ["Hf", 0.0311, 0.302, 0.3911], ["B", 0.7783, 0.9257, 0.2479], ["O", 0.3383, 0.0694, 0.2748], ["O", 0.347, 0.1203, 0.4373], ["O", 0.042, 0.4128, 0.4448], ["O", 0.1001, 0.9665, 0.4358], ["O", 0.9415, 0.0846, 0.7662], ["O", 0.6111, 0.0026, 0.41], ["B", 0.9394, 0.355, 0.5918], ["O", 0.5631, 0.3591, 0.292], ["O", 0.2156, 0.6538, 0.6267], ["O", 0.4264, 0.2999, 0.5882], ["O", 0.5047, 0.4369, 0.7422], ["O", 0.7923, 0.046, 0.4871], ["O", 0.9958, 0.8558, 0.8282], ["B", 0.5192, 0.4575, 0.7899], ["B", 0.0439, 0.2287, 0.5878], ["O", 0.5797, 0.1139, 0.5079], ["O", 0.8792, 0.6378, 0.826], ["B", 0.13, 0.6896, 0.2869], ["B", 0.9551, 0.1781, 0.7354], ["B", 0.9527, 0.7343, 0.2878], ["O", 0.8332, 0.5399, 0.5784], ["O", 0.097, 0.7315, 0.8386], ["O", 0.5841, 0.5006, 0.614], ["O", 0.7017, 0.8648, 0.7473], ["O", 0.1581, 0.0938, 0.6738], ["O", 0.3235, 0.5147, 0.7625], ["Hf", 0.4094, 0.2337, 0.3229], ["B", 0.1529, 0.1516, 0.5419], ["B", 0.5571, 0.4189, 0.8717], ["O", 0.7675, 0.3111, 0.3152], ["O", 0.0292, 0.6528, 0.6209], ["B", 0.2258, 0.7904, 0.8386], ["O", 0.8891, 0.965, 0.2364], ["O", 0.5523, 0.9689, 0.7536], ["O", 0.3395, 0.9129, 0.6216], ["O", 0.8965, 0.1413, 0.6918], ["O", 0.8223, 0.975, 0.8354], ["O", 0.1895, 0.1894, 0.4966], ["O", 0.62, 0.7394, 0.862], ["B", 0.4629, 0.9956, 0.6276], ["O", 0.8443, 0.2006, 0.398], ["H", 0.9474, 0.8583, 0.2442], ["H", 0.722, 0.6142, 0.2364], ["H", 0.2672, 0.0438, 0.2535], ["H", 0.0504, 0.0896, 0.2228], ["H", 0.2134, 0.2139, 0.8559], ["H", 0.8003, 0.432, 0.8717], ["H", 0.6155, 0.1162, 0.8783], ["H", 0.2346, 0.7788, 0.9086]]}, "structure_after_r2scan": {"lattice_angstrom": [[12.271, 0.0, 0.0], [-6.135, 10.627, 0.0], [0.0, 0.0, 27.437]], "sites_fractional": [["Mo", 0.1686, 0.6351, 0.0682], ["Te", 0.8345, 0.3025, 0.0012], ["Te", 0.8358, 0.3019, 0.1335], ["Mo", 0.334, 0.9673, 0.0683], ["Te", 0.0027, 0.6351, 0.0023], ["Te", 0.0019, 0.6356, 0.1338], ["Mo", 0.17, 0.136, 0.067], ["Te", 0.8352, 0.8005, 0.0011], ["Te", 0.8343, 0.8013, 0.1324], ["Mo", 0.3351, 0.4679, 0.0673], ["Te", 0.0023, 0.1356, 0.0013], ["Te", 0.0005, 0.1354, 0.1308], ["Mo", 0.5016, 0.8019, 0.0676], ["Te", 0.169, 0.4697, 0.0019], ["Te", 0.1679, 0.4671, 0.1332], ["Mo", 0.5016, 0.3026, 0.0674], ["Te", 0.169, 0.9682, 0.002], ["Te", 0.1677, 0.9688, 0.1333], ["Mo", 0.6683, 0.6354, 0.0672], ["Te", 0.3363, 0.3026, 0.0012], ["Te", 0.3353, 0.3018, 0.1332], ["Mo", 0.8341, 0.967, 0.0663], ["Te", 0.5014, 0.6352, 0.0019], ["Te", 0.5014, 0.6347, 0.1331], ["Mo", 0.67, 0.1358, 0.0674], ["Te", 0.3342, 0.8016, 0.0032], ["Te", 0.3354, 0.8014, 0.1342], ["Mo", 0.8363, 0.4683, 0.0678], ["Te", 0.5006, 0.134, 0.0034], ["Te", 0.5026, 0.1358, 0.1332], ["Mo", 0.0017, 0.8017, 0.0675], ["Te", 0.6702, 0.4693, 0.0026], ["Te", 0.6687, 0.4684, 0.1327], ["Mo", 0.0009, 0.3029, 0.0667], ["Te", 0.6674, 0.9682, 0.0014], ["Te", 0.6696, 0.9687, 0.1326], ["O", 0.1486, 0.1392, 0.2271], ["O", 0.9449, 0.4531, 0.2698], ["O", 0.8499, 0.3321, 0.501], ["O", 0.5, 0.8066, 0.5795], ["B", 0.3448, 0.4478, 0.3953], ["O", 0.6668, 0.9029, 0.266], ["B", 0.3919, 0.7246, 0.5551], ["O", 0.2196, 0.15, 0.5756], ["O", 0.0502, 0.1655, 0.3874], ["O", 0.9306, 0.2573, 0.5931], ["O", 0.2176, 0.974, 0.8507], ["O", 0.0219, 0.692, 0.3084], ["B", 0.925, 0.418, 0.4663], ["O", 0.8801, 0.9071, 0.6568], ["B", 0.6472, 0.2372, 0.7435], ["O", 0.3746, 0.4796, 0.6404], ["O", 0.9181, 0.9864, 0.4668], ["O", 0.0316, 0.3214, 0.751], ["O", 0.4973, 0.5345, 0.8116], ["O", 0.6177, 0.6816, 0.3782], ["B", 0.563, 0.7947, 0.6183], ["B", 0.9358, 0.8449, 0.641], ["B", 0.1488, 0.991, 0.6832], ["O", 0.1221, 0.6734, 0.5442], ["O", 0.5172, 0.0905, 0.59], ["O", 0.386, 0.1284, 0.5383], ["O", 0.5903, 0.1393, 0.7752], ["B", 0.5016, 0.3268, 0.7153], ["O", 0.315, 0.8139, 0.7923], ["O", 0.5693, 0.5002, 0.8878], ["O", 0.6309, 0.3624, 0.5809], ["Hf", 0.1846, 0.8041, 0.6641], ["O", 0.7192, 0.5037, 0.4026], ["O", 0.6333, 0.9958, 0.8195], ["B", 0.3457, 0.1942, 0.5622], ["O", 0.1504, 0.6054, 0.2926], ["B", 0.4828, 0.9443, 0.7039], ["O", 0.2801, 0.9073, 0.3744], ["B", 0.5125, 0.6864, 0.388], ["O", 0.2161, 0.844, 0.4889], ["B", 0.9588, 0.0377, 0.8203], ["B", 0.1843, 0.2139, 0.2675], ["O", 0.9816, 0.8087, 0.2497], ["O", 0.7665, 0.2772, 0.726], ["O", 0.8763, 0.7425, 0.6111], ["Hf", 0.6751, 0.1896, 0.3589], ["B", 0.4931, 0.1145, 0.5439], ["B", 0.2577, 0.4382, 0.7265], ["O", 0.817, 0.3625, 0.6001], ["B", 0.5697, 0.5902, 0.8591], ["O", 0.6471, 0.173, 0.8877], ["O", 0.3351, 0.5966, 0.5628], ["B", 0.7571, 0.4261, 0.4223], ["O", 0.7214, 0.9122, 0.4268], ["Hf", 0.2724, 0.2666, 0.6514], ["Hf", 0.721, 0.1715, 0.4696], ["O", 0.2098, 0.1391, 0.3546], ["O", 0.4976, 0.721, 0.7865], ["B", 0.4398, 0.6001, 0.7836], ["O", 0.7073, 0.0821, 0.3127], ["Hf", 0.6724, 0.8551, 0.8167], ["O", 0.8537, 0.7279, 0.321], ["O", 0.8135, 0.3803, 0.8254], ["O", 0.3141, 0.1993, 0.8583], ["O", 0.0572, 0.8793, 0.6564], ["B", 0.7611, 0.4272, 0.5842], ["O", 0.144, 0.32, 0.6126], ["Hf", 0.2292, 0.5132, 0.6183], ["B", 0.0965, 0.6214, 0.5907], ["B", 0.0125, 0.7135, 0.8291], ["O", 0.5656, 0.3066, 0.8978], ["O", 0.3912, 0.3668, 0.3846], ["O", 0.2279, 0.8219, 0.2752], ["O", 0.5541, 0.6821, 0.6313], ["B", 0.0541, 0.4047, 0.7144], ["O", 0.0278, 0.1479, 0.5603], ["O", 0.5914, 0.3016, 0.7287], ["O", 0.5158, 0.8007, 0.3952], ["B", 0.8257, 0.4218, 0.2842], ["B", 0.5461, 0.1884, 0.8845], ["Hf", 0.7715, 0.6761, 0.3834], ["B", 0.2261, 0.7632, 0.5194], ["B", 0.3206, 0.0915, 0.8598], ["O", 0.4955, 0.1477, 0.3418], ["O", 0.3053, 0.2967, 0.278], ["Hf", 0.3634, 0.9631, 0.311], ["O", 0.6437, 0.5719, 0.2488], ["O", 0.4276, 0.2753, 0.6763], ["O", 0.226, 0.9629, 0.7067], ["B", 0.8062, 0.9861, 0.4622], ["B", 0.9661, 0.9222, 0.4427], ["B", 0.6008, 0.0337, 0.7789], ["Hf", 0.7726, 0.9515, 0.6935], ["O", 0.6338, 0.8957, 0.6463], ["O", 0.9664, 0.4259, 0.6945], ["B", 0.6588, 0.478, 0.2685], ["O", 0.8743, 0.4934, 0.7527], ["O", 0.3182, 0.7882, 0.8752], ["B", 0.1104, 0.1596, 0.3456], ["O", 0.8959, 0.8015, 0.4278], ["B", 0.499, 0.5562, 0.6272], ["O", 0.6807, 0.2958, 0.4226], ["B", 0.0985, 0.945, 0.8371], ["B", 0.9081, 0.6537, 0.6006], ["Hf", 0.2254, 0.2059, 0.4268], ["O", 0.7695, 0.4776, 0.259], ["O", 0.4974, 0.9274, 0.2926], ["O", 0.3636, 0.8383, 0.707], ["B", 0.6149, 0.9149, 0.4113], ["B", 0.0467, 0.4885, 0.3], ["O", 0.3438, 0.7772, 0.5251], ["O", 0.1583, 0.7121, 0.728], ["O", 0.1799, 0.4752, 0.6983], ["O", 0.5074, 0.031, 0.6697], ["B", 0.6221, 0.9745, 0.2915], ["B", 0.8635, 0.3965, 0.7249], ["O", 0.0881, 0.1907, 0.3011], ["O", 0.2473, 0.3293, 0.7142], ["Hf", 0.2454, 0.9598, 0.4349], ["O", 0.4308, 0.094, 0.8695], ["B", 0.8633, 0.4934, 0.8028], ["O", 0.0483, 0.4136, 0.3362], ["O", 0.2249, 0.38, 0.4155], ["O", 0.554, 0.3769, 0.8189], ["O", 0.0709, 0.039, 0.8311], ["O", 0.3983, 0.5756, 0.3917], ["O", 0.8772, 0.4833, 0.4413], ["B", 0.275, 0.7823, 0.7462], ["O", 0.0461, 0.4794, 0.5903], ["B", 0.5447, 0.3957, 0.5925], ["Hf", 0.0273, 0.3259, 0.3963], ["B", 0.7818, 0.9396, 0.254], ["O", 0.3403, 0.098, 0.2754], ["O", 0.3428, 0.1417, 0.4367], ["O", 0.0374, 0.4302, 0.4529], ["O", 0.0961, 0.9876, 0.4356], ["O", 0.9739, 0.1295, 0.7881], ["O", 0.6093, 0.0248, 0.4128], ["B", 0.9293, 0.3679, 0.5929], ["O", 0.5659, 0.3909, 0.297], ["O", 0.2054, 0.6637, 0.6249], ["O", 0.4165, 0.3129, 0.5833], ["O", 0.4934, 0.4205, 0.7418], ["O", 0.7813, 0.0584, 0.4919], ["O", 0.0089, 0.8234, 0.8276], ["B", 0.514, 0.4375, 0.7898], ["B", 0.0306, 0.2393, 0.5885], ["O", 0.564, 0.1236, 0.5063], ["O", 0.8986, 0.6049, 0.8256], ["B", 0.1349, 0.7088, 0.2901], ["B", 0.9612, 0.1898, 0.7494], ["B", 0.9529, 0.7445, 0.2925], ["O", 0.8245, 0.5529, 0.5741], ["O", 0.1182, 0.7063, 0.8361], ["O", 0.5742, 0.5077, 0.6131], ["O", 0.7398, 0.8557, 0.7519], ["O", 0.1506, 0.0993, 0.6753], ["O", 0.3302, 0.5211, 0.7609], ["Hf", 0.4097, 0.2608, 0.3238], ["B", 0.1402, 0.1657, 0.5419], ["B", 0.5592, 0.3912, 0.8694], ["O", 0.7688, 0.3437, 0.3223], ["O", 0.0185, 0.6634, 0.6187], ["B", 0.2474, 0.7728, 0.8354], ["O", 0.8887, 0.967, 0.2411], ["O", 0.5764, 0.9608, 0.7365], ["O", 0.32, 0.9263, 0.6203], ["O", 0.8889, 0.1302, 0.7101], ["O", 0.8488, 0.9578, 0.841], ["O", 0.1833, 0.2073, 0.4977], ["O", 0.6246, 0.7113, 0.8651], ["B", 0.4431, 0.0132, 0.6257], ["O", 0.8415, 0.2237, 0.4045], ["H", 0.9372, 0.8554, 0.2452], ["H", 0.7181, 0.6309, 0.2311], ["H", 0.2743, 0.081, 0.252], ["H", 0.0577, 0.0827, 0.2275], ["H", 0.229, 0.1797, 0.8506], ["H", 0.8051, 0.3759, 0.8603], ["H", 0.636, 0.0973, 0.8717], ["H", 0.2733, 0.7682, 0.9058]]}, "definitions": "The barrier for holes is the channel's valence edge less the insulator's, and that for electrons is the insulator's conduction edge less the channel's. By our own rule, the glass's valence edge passes over one filled level for every 20 anions, which in oxides usually puts it 0.2 to 0.7 eV under the highest, and with nitrogen can put it further. Its conduction edge passes over up to as many empty levels that are spread over fewer than ten atoms.", "run_times": ["r²SCAN and HSE06 on the channel in our DFT code, 2 runs (3 to 12 atoms): 17 to 235 s each on 16 vCPUs (AMD EPYC, Intel Xeon).", "melt, quench and vibrations of the glass with PET-MAD, 6 runs (117 atoms): 2,475 to 3,810 s each on 4 vCPUs (AMD EPYC).", "r²SCAN relaxation of the glass in our DFT code, 6 runs (117 atoms): 193 to 796 s each on 16 vCPUs (AMD EPYC).", "levels of the glass in our DFT code, once with HSE06 and twice with dielectric-dependent PBE0, 6 runs (117 atoms): 282 to 565 s each on 16 vCPUs (AMD EPYC, Intel Xeon).", "melt and quench of the film with PET-MAD, 16 runs (181 atoms): 1,785 to 5,230 s each on 4 vCPUs (AMD EPYC, Intel Xeon).", "relaxation of the sheet on the film with PET-MAD and D3, 16 runs (217 atoms): 656 to 1,534 s each on 4 vCPUs (AMD EPYC).", "r²SCAN+rVV10 relaxation of the stack in our DFT code, 16 runs (217 atoms): 129 to 228 s each on 16 vCPUs (AMD EPYC, Intel Xeon)."]}